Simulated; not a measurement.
{"formula": "Y2NiPd", "space_group": "Pmc2_1", "property": "Bader charges", "method": {"name": "r²SCAN, with Bader's analysis of the density", "program": "our DFT code", "known_error": "In our tests on over 100 crystals, our DFT code's and VASP's mean charges of an element differed by 0.01 e in the median, and by about 0.3 e at most, in perchlorates, where our DFT code's match a calculation with all the electrons."}, "notes": ["A Bader charge is not an oxidation state: in a salt it's usually smaller, and in an alloy it also counts how the atoms share the space.", "Our own script averages the atoms' charges, and gives any maximum of the density on a bond between two like atoms of a non-metal or metalloid to those atoms.", "Electrons between the atoms, as in an electride, count as an atom's unless the density has a maximum there."], "caution": "The crystal's structure or ground state is in some doubt; see the notes after the results.", "structure": {"cell": {"a": 4.379, "b": 5.488, "c": 7.056}, "sites": [["Y", "2a", 0, 0.1191, 0], ["Y", "2b", 0.5, 0.3913, 0.364], ["Ni", "2a", 0, 0.3892, 0.6407], ["Pd", "2b", 0.5, 0.1124, 0.7174]], "relaxed_in": "r²SCAN", "starting_structure": "a calculated one from the Open Quantum Materials Database"}, "values": {"mean_charges_e": {"Y": 1.57, "Ni": -1.43, "Pd": -1.71}, "mean_basin_volumes_Å3": {"Y": 16.6, "Ni": 24.0, "Pd": 27.6}}, "ground_state": {"method": "r²SCAN", "program": "our DFT code", "energy_above_hull_meV_per_atom": 18, "magnetic_order": "none"}, "notes_on_the_results": {"notes": ["The remaining notes are on the crystal's structure and ground state.", "Another structure of this formula, one from OQMD in space group P2_1/m, lies 7 meV per atom below the crystal."]}, "run_times": {"this_property": ["Our DFT code, r²SCAN single point with Bader charges (8 atoms, 480 k-points): 32 s on 4 vCPUs (AMD EPYC)."]}}